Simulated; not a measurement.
{"material": "amorphous Sb₂₀Te₆₂Se₁₈", "family": "selector and phase-change alloys", "design": {"base": "Te", "second": "Se", "second_percent": 18, "third": "Sb", "third_percent": 20, "fourth": null, "fourth_percent": 0}, "nominal_atomic_percent": {"Sb": 20.0, "Se": 18.0, "Te": 62.0}, "method": "One cell of this glass, which learned potentials quenched from the melt and DFT then relaxed. One cell's values scatter about the glass's. The melts were cooled under a load, which was chosen to bring six trial glasses near their measured densities. So fast a quench leaves more disorder than a real glass has, and the composition may really crystallise or unmix. VASP then calculated the cells in r²SCAN+rVV10 at one k-point, without spin. A cell counts as relaxed if no force is over 0.15 eV/Å. A learned potential proposes how the ions follow a strain or a field, and directions in which it slides are pinned. That can leave one cell's modulus a fifth too high. The moduli are Voigt's averages, an upper bound. Neighbours are counted within 0.4 Å of the sum of their covalent radii but not across four-membered rings, and their means are over the atoms. The mean bond length averages each kind of bond's median. The formation energy is from the elements' crystals and molecules, whose runs had their own cutoff and k-meshes, with no correction. The electrons' responses are plain r²SCAN's. The spectrum is of independent electrons on a finer mesh, with the empty bands raised by HSE06's shift. Tauc's line is fitted where α is 100,000 to 400,000 per cm. The index is at 1550 nm, from that spectrum alone. The index leaves out the defects' absorption, below the Tauc gap or under 0.25 eV in r²SCAN. A nearly gapless cell's index can be a fifth from the others'.", "check_against_measurements": {"summary": "Against measurements on chalcogenide films and glasses, this method's mean error, and its root-mean-square error in a change, were: density 3% low and 4% (32 cases, and 1 with no value); Young's modulus 14% low and 20% (32 cases); index 7% high and 11% (18 cases); dielectric constant κ 4% high and 24% (8 cases, and 2 with no value); Tauc gap 22% low and 29% (27 cases). Over amorphous materials of all sorts, they were 1% high and 2% for 50 bond lengths, and 1% high and 13% for 53 coordination numbers. Between like materials the Tauc gap did no better than predicting no change. There were too few cases to judge dielectric constant κ. No formation energy or thermal conductivity was compared.", "properties": {"density": {"bar": "met", "least_change_taken_as_resolved": "10%"}, "Young's modulus": {"bar": "missed, with an error in a change of 20%, against a bar of 13% and 44% for predicting no change", "least_change_taken_as_resolved": "22%"}, "refractive index": {"bar": "missed, with an error in a change of 11%, against a bar of 3.5% and 22% for predicting no change", "least_change_taken_as_resolved": "13%"}, "mean bond length": {"bar": "missed, with an error in a change of 2.7% among films, against a bar of 2% and 22% for predicting no change", "least_change_taken_as_resolved": "4%"}, "mean coordination number": {"bar": "missed, with an error in a change of 13% (15% among films), against a bar of 10% and 69% for predicting no change", "least_change_taken_as_resolved": "17%"}}, "failed": {"Tauc gap, between like materials": "an error in a change of 29%, against a bar of 9% and 24% for predicting no change"}}, "atoms_in_the_cell": {"Sb": 20, "Se": 18, "Te": 62}, "density_g_per_cm3": 5.619, "youngs_modulus_gpa": 20.219, "mean_coordination": 2.44, "mean_bond_length_angstrom": 2.806, "formation_energy_ev_per_atom": 0.021, "bulk_modulus_gpa": 16.772, "shear_modulus_gpa": 7.782, "failures": [], "structure_from_the_learned_potential": {"cubic_cell_side_angstrom": 14.899, "positions_angstrom": {"Sb": [[6.879, 1.689, 13.662], [11.997, 1.208, 1.957], [3.456, 5.701, 2.411], [4.015, 7.696, 7.519], [10.274, 4.598, 4.962], [9.608, 4.23, 8.871], [0.453, 13.597, 13.727], [8.689, 10.303, 10.496], [12.231, 10.926, 11.871], [8.371, 10.9, 5.102], [10.172, 4.513, 1.075], [1.692, 10.62, 5.448], [3.669, 2.356, 0.97], [10.101, 4.529, 12.203], [7.675, 7.047, 13.802], [6.222, 4.59, 10.714], [11.395, 10.031, 7.344], [12.797, 12.075, 0.802], [3.927, 13.487, 10.507], [2.237, 4.649, 6.011]], "Se": [[9.24, 0.675, 14.056], [1.706, 6.502, 4.217], [4.651, 5.341, 6.534], [12.739, 13.788, 13.74], [9.174, 2.436, 10.728], [5.344, 10.781, 4.871], [7.836, 6.696, 11.217], [10.969, 10.553, 4.831], [9.222, 11.31, 7.975], [10.979, 8.987, 10.661], [4.052, 3.393, 3.491], [1.209, 6.449, 7.671], [9.855, 2.33, 2.814], [7.979, 3.992, 14.16], [10.221, 6.762, 14.201], [7.12, 4.664, 8.302], [6.029, 1.15, 1.15], [8.432, 10.766, 2.423]], "Te": [[13.825, 9.219, 2.995], [8.675, 13.093, 13.79], [1.785, 5.174, 9.817], [11.423, 7.8, 3.215], [5.278, 10.255, 12.932], [11.242, 10.074, 14.401], [4.062, 13.404, 13.357], [7.597, 8.026, 5.365], [2.33, 10.538, 8.253], [1.415, 10.881, 1.934], [14.347, 8.946, 5.811], [2.979, 13.96, 4.618], [0.703, 2.326, 3.697], [5.121, 9.417, 1.025], [4.567, 12.422, 6.619], [7.481, 4.428, 4.311], [9.885, 12.798, 11.183], [1.261, 4.518, 1.035], [13.545, 4.432, 5.189], [1.722, 0.224, 2.089], [13.155, 12.168, 8.399], [0.672, 12.783, 11.047], [6.68, 8.627, 7.889], [12.557, 6.529, 8.141], [9.133, 13.932, 5.399], [3.764, 8.557, 4.67], [3.2, 1.272, 12.963], [13.445, 5.086, 13.842], [0.466, 1.525, 13.481], [9.906, 2.436, 6.722], [6.001, 0.586, 10.314], [12.783, 5.632, 11.121], [14.258, 8.07, 14.837], [4.147, 11.871, 1.775], [4.12, 6.606, 10.538], [11.834, 2.755, 13.713], [14.543, 8.596, 12.031], [0.36, 1.203, 10.11], [4.916, 4.781, 14.216], [0.476, 13.2, 6.403], [7.159, 12.878, 1.716], [12.714, 5.505, 2.246], [8.053, 9.994, 13.572], [8.264, 6.263, 2.425], [10.027, 6.871, 6.902], [2.157, 8.512, 0.495], [13.325, 13.28, 4.394], [3.623, 1.172, 6.901], [5.578, 11.239, 10.161], [0.419, 1.463, 7.371], [7.679, 14.508, 8.009], [13.124, 1.229, 4.65], [11.833, 14.668, 7.978], [12.416, 0.953, 10.368], [14.761, 9.372, 8.922], [6.415, 1.598, 6.5], [10.887, 13.513, 2.348], [13.507, 3.847, 7.96], [1.618, 10.567, 12.542], [6.846, 14.731, 4.111], [4.024, 2.444, 9.505], [2.34, 5.617, 13.586]]}}, "structure_relaxed_by_dft": {"cubic_cell_side_angstrom": 15.15, "positions_angstrom": {"Sb": [[7.46, 1.306, 13.875], [11.779, 0.889, 1.548], [3.76, 5.894, 2.355], [4.177, 7.856, 7.652], [10.714, 4.952, 5.383], [9.819, 4.467, 9.237], [0.555, 13.745, 14.007], [8.816, 10.722, 10.466], [12.4, 10.966, 12.099], [8.539, 11.139, 5.335], [10.124, 4.301, 1.175], [1.599, 10.785, 5.645], [3.976, 2.456, 0.998], [10.007, 4.522, 12.633], [7.573, 7.354, 13.939], [6.303, 4.605, 10.76], [11.716, 10.449, 7.417], [12.984, 12.039, 0.799], [3.867, 13.877, 10.624], [2.501, 4.82, 5.929]], "Se": [[9.937, 0.484, 14.314], [1.986, 6.702, 4.165], [4.872, 5.548, 6.632], [13.042, 13.773, 14.008], [9.186, 2.582, 10.99], [5.435, 11.043, 5.283], [7.935, 6.693, 11.426], [11.127, 10.793, 4.913], [9.586, 11.845, 8.107], [10.951, 9.215, 10.805], [4.398, 3.639, 3.498], [1.405, 6.592, 7.64], [9.902, 2.184, 2.79], [8.104, 3.804, 14.445], [9.958, 6.896, 14.643], [7.375, 4.796, 8.397], [6.338, 1.01, 1.006], [8.273, 10.665, 2.691]], "Te": [[14.061, 9.196, 3.067], [8.937, 13.198, 14.052], [1.911, 5.367, 9.832], [11.757, 7.584, 2.952], [5.168, 10.521, 13.088], [11.368, 10.146, 14.592], [4.04, 14.014, 13.465], [8.09, 8.217, 5.795], [2.088, 10.597, 8.488], [1.518, 10.785, 2.197], [14.43, 9.076, 5.857], [2.905, 14.229, 4.645], [0.525, 2.391, 3.524], [5.129, 9.618, 0.915], [4.191, 12.539, 6.916], [7.989, 4.446, 4.791], [10.07, 13.093, 11.44], [1.622, 4.635, 0.95], [14.086, 4.684, 5.331], [1.786, 0.28, 2.158], [13.441, 12.656, 8.47], [0.696, 12.898, 11.329], [6.852, 8.809, 8.15], [13.222, 6.693, 8.74], [9.062, 14.39, 5.323], [3.916, 8.918, 4.893], [3.162, 1.528, 13.196], [13.572, 5.238, 14.363], [0.371, 1.447, 13.626], [10.323, 2.697, 7.116], [5.991, 0.715, 10.312], [12.797, 6.204, 11.508], [14.612, 8.025, 15.027], [4.249, 12.045, 1.853], [4.23, 6.664, 10.754], [12.042, 2.841, 13.876], [14.658, 8.632, 12.244], [0.269, 1.205, 10.276], [5.141, 4.687, 14.366], [0.434, 13.536, 6.468], [7.238, 12.831, 1.834], [13.045, 5.263, 2.134], [7.92, 10.245, 13.562], [8.339, 6.042, 2.57], [10.651, 7.169, 7.305], [2.272, 8.641, 0.502], [13.374, 13.556, 4.44], [3.555, 1.254, 6.924], [5.498, 11.609, 10.34], [0.342, 1.469, 7.489], [7.7, 14.777, 7.951], [13.217, 1.198, 4.289], [11.963, 15.082, 8.038], [12.538, 1.11, 10.431], [14.685, 9.763, 9.231], [6.314, 1.475, 6.351], [11.026, 13.409, 2.428], [13.857, 3.812, 7.93], [1.541, 10.723, 12.911], [6.52, 14.635, 4.174], [4.084, 2.601, 9.478], [2.621, 5.651, 13.642]]}}, "run_times": ["melt and quench on a learned NEP in LAMMPS, and an anneal on PET-MAD-S 1.6, 6 runs (100 atoms): 1,117 to 1,477 s each on 4 vCPUs (AMD EPYC).", "r²SCAN+rVV10 relaxation in VASP, 6 runs (100 atoms): 1,611 to 2,866 s each on 16 vCPUs (AMD EPYC).", "r²SCAN response to a field in VASP (100 atoms): 5,538 s on 16 vCPUs (AMD EPYC).", "r²SCAN+rVV10 force constants in VASP (100 atoms): 937 s on 16 vCPUs (AMD EPYC).", "r²SCAN+rVV10 elastic constants in VASP, 6 runs (100 atoms): 1,551 to 2,464 s each on 16 vCPUs (AMD EPYC).", "HSE06 levels in VASP, 4 runs (100 atoms): 196 to 370 s each on 16 vCPUs (AMD EPYC, Intel Xeon).", "r²SCAN optical spectrum in VASP, 4 runs (100 atoms): 867 to 1,144 s each on 16 vCPUs (AMD EPYC).", "r²SCAN response to a field in VASP, with no result, 3 runs: 66 to 153 s each on 16 vCPUs (AMD EPYC, Intel Xeon)."]}